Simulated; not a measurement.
{"formula": "ZnSiAs2", "space_group": "I-42d", "property": "Seebeck coefficient against doping and temperature", "of": {"carriers": "holes"}, "method": {"name": "Boltzmann equation at a constant relaxation time, on HSE06's bands with spin–orbit coupling, as our own script fitted them to its levels and r²SCAN's", "program": "The DFT code and BoltzTraP2 26.3.1", "known_error": "In our only tests with gaps over 1 eV in r²SCAN, on three oxides and TiCoSb, whose gaps reach 2.2 eV, it fell short of all 14 measured coefficients, typically by a third."}, "notes": ["BoltzTraP2 interpolated the bands from 304 k-points that symmetry leaves distinct, and misses further points near the edges by about 1 meV.", "Each mass is that of one parabolic band with as many holes and the same conductivity or Seebeck coefficient.", "The values without an axis are for grains of all orientations side by side.", "While one sign of carrier conducts, the coefficient depends on how the relaxation time changes with energy, and not on its length. The second set of values has scattering in proportion to the density of states, which in doped crystals missed measurements by more, nearly always falling short, and sometimes had the wrong sign.", "Doping only moves the Fermi level in the static crystal's bands, which is crude at 10²¹ per cm³. Phonon drag and polarons are left out, and whether the crystal can be so doped or so heated isn't calculated.", "The remaining notes are on the crystal's structure and ground state.", "The gap in r²SCAN is typically 20 to 30% too narrow, by our tests."], "caution": "Some of these results are doubtful; see the notes after them.", "values": {"net_doping_per_cm3": [1e+18, 1e+19, 1e+20, 1e+21], "seebeck_coefficient_microvolt_per_K": {"300 K": [391, 222, 108, 41], "600 K": [549, 357, 191, 80], "900 K": [634, 438, 254, 114]}, "seebeck_coefficient_with_scattering_by_density_of_states_microvolt_per_K": {"300 K": [272, 108, 44, 15], "600 K": [414, 226, 93, 28], "900 K": [503, 309, 143, 44]}, "seebeck_coefficient_by_axis_microvolt_per_K": {"a": {"300 K": [409, 234, 108, 42], "600 K": [554, 361, 190, 80], "900 K": [635, 438, 253, 114]}, "c": {"300 K": [366, 202, 109, 41], "600 K": [540, 350, 192, 79], "900 K": [632, 436, 255, 114]}}, "conductivity_over_relaxation_time_1e18_per_ohm_m_s": {"300 K": [0.076, 0.7, 6.2, 51], "600 K": [0.064, 0.63, 5.9, 50], "900 K": [0.058, 0.58, 5.6, 48]}, "conductivity_over_relaxation_time_by_axis_1e18_per_ohm_m_s": {"a": {"300 K": [0.066, 0.65, 6.2, 49], "600 K": [0.061, 0.6, 5.8, 48], "900 K": [0.056, 0.56, 5.4, 46]}, "c": {"300 K": [0.095, 0.82, 6.3, 55], "600 K": [0.069, 0.68, 6.2, 54], "900 K": [0.062, 0.61, 5.9, 51]}}, "undoped_seebeck_coefficient_microvolt_per_K": {"900 K": -152}, "undoped_seebeck_coefficient_with_scattering_by_density_of_states_microvolt_per_K": {"900 K": 114}, "undoped_seebeck_coefficient_by_axis_microvolt_per_K": {"a": {"900 K": -178}, "c": {"900 K": -98}}, "undoped_conductivity_over_relaxation_time_1e18_per_ohm_m_s": {"900 K": 0.00019}, "undoped_conductivity_over_relaxation_time_by_axis_1e18_per_ohm_m_s": {"a": {"900 K": 0.00019}, "c": {"900 K": 0.00019}}, "undoped_carriers_of_each_sign_per_cm3": {"900 K": 1400000000000000.0}, "fermi_level_below_the_valence_band_top_eV": {"300 K": [-0.04, 0.03, 0.13, 0.37], "600 K": [-0.17, -0.04, 0.1, 0.36], "900 K": [-0.33, -0.15, 0.05, 0.34]}, "conductivity_mass_in_electron_masses": {"300 K": [0.37, 0.4, 0.45, 0.55], "600 K": [0.44, 0.45, 0.48, 0.56], "900 K": [0.49, 0.49, 0.51, 0.59]}, "seebeck_mass_in_electron_masses": {"300 K": [0.45, 0.54, 0.85, 1.4], "600 K": [0.77, 0.8, 0.96, 1.4], "900 K": [0.99, 1.0, 1.1, 1.4]}, "highest_power_factor_over_relaxation_time_1e10_W_per_m_K2_s": {"300 K": 8.8, "600 K": 32, "900 K": 62}, "doping_at_that_power_factor_per_cm3": {"300 K": 1e+21, "600 K": 1e+21, "900 K": 1e+21}, "seebeck_coefficient_at_that_power_factor_microvolt_per_K": {"300 K": 41, "600 K": 80, "900 K": 114}, "with_a_coefficient_of_at_least_100_microvolt_per_K": {"highest_power_factor_over_relaxation_time_1e10_W_per_m_K2_s": {"300 K": 7.5, "600 K": 31}, "doping_at_that_power_factor_per_cm3": {"300 K": 1e+20, "600 K": 6e+20}, "seebeck_coefficient_at_that_power_factor_microvolt_per_K": {"300 K": 100, "600 K": 101}}, "gap_of_these_bands_eV": 1.7}, "structure": {"cell": {"a": 5.606, "c": 10.926}, "sites": [["Zn", "4a", 0, 0, 0], ["Si", "4b", 0, 0, 0.5], ["As", "8d", 0.2628, 0.25, 0.125]], "relaxed_in": "r²SCAN", "starting_structure": "a calculated one from the Materials Project"}, "ground_state": {"method": "r²SCAN", "program": "dft", "energy_above_hull_meV_per_atom": 0, "magnetic_order": "none"}, "notes_on_the_results": {"notes": ["The bands are r²SCAN's, corrected by a fit to HSE06's own levels at 42 k-points. Near the edges the fit misses a point that is left out of it by about 3 meV, on average.", "The bands have a gap of 1.70 eV, against a gap of 1.37 eV in r²SCAN with spin–orbit coupling.", "Within 0.3 eV of their top, the valence bands have maxima at Γ (one valley) and at Γ (one valley, 0.10 eV lower).", "The undoped values hang on the gap, and the coefficient above all on the assumption that electrons and holes have the same relaxation time. At 900 K the two sets disagree even in its sign, so the bands alone don't settle it. At 900 K they hold only for a perfect crystal, since a real one's defects can outnumber so few carriers. At 900 K the coefficient can be tens of μV/K off, since the sums count no state over 18 kT from the Fermi level. At 300 and 600 K the gap is too wide for the sums to give them.", "The highest power factor is sought among the dopings of 10¹⁷ to 10²¹ per cm³ that give the coefficient the carriers' own sign, and leave the Fermi level within 0.5 eV of the gap. At 300, 600 and 900 K it is still rising at one of those limits. At 300 and 600 K its coefficient is under 100 μV/K in size, so the carriers' own conduction of heat would leave a poor thermoelectric."]}, "run_times": {"this_property": ["r²SCAN+SOC single point with band energies, 5 runs (8 atoms, 75 k-points): from 12 s (bands at 30 k-points) to 34 s (bands at 124 k-points) on 16 vCPUs (AMD EPYC), summing to 1.9 min.", "r²SCAN+SOC single point with band energies (8 atoms, 75 k-points, bands at 6 k-points): 31 s on 4 vCPUs (AMD EPYC).", "Gaussian-process model of a hybrid's correction to the bands, 3 runs: 1 to 2 s each on 4 vCPUs (Intel Xeon), summing to 5 s.", "HSE06+SOC single point with band energies, 2 runs (8 atoms, 3×3×3 k-mesh, light settings): 4.1 min (bands at 16 k-points) and 19 min (bands at 20 k-points) on 16 vCPUs.", "BoltzTraP2, band interpolation and Boltzmann transport (8 atoms, 16 bands, 304 irreducible k-points): 14 s on 4 vCPUs (Intel Xeon).", "BoltzTraP2, band interpolation and search for valleys (8 atoms, 16 bands, 304 irreducible k-points): 15 s on 4 vCPUs (Intel Xeon).", "Together these used 6.7 vCPU-hours."]}}